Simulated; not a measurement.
{"formula": "SrYb2O4", "space_group": "Pnma", "property": "a calculation that gave no result", "of": {"calculation": "the dielectric response"}, "method": {"name": "the dielectric response, for the crystal as relaxed in r²SCAN", "program": "dft"}, "notes": ["Perturbation theory here doesn't take r²SCAN with spin. So this calculation moves atoms for the vibrations and the Born charges, and takes the electronic permittivity from HSE06, or failing that from PBEsol. It also repeats the whole in PBEsol, for comparison.", "The remaining notes are on the crystal's structure and ground state.", "r²SCAN binds trivalent Yb too weakly, by about 0.6 eV for each Yb atom beyond its usual error, and divalent YbCl₂ by 0.4, in our tests against measurement. It also puts Yb's filled 4f levels too high, which narrows the gap of a compound of divalent Yb or closes it.", "The ground state's band edges weren't searched for again with spin–orbit coupling, so its gap with that may be too wide. The ground state's two gaps alone don't show whether spin–orbit coupling has inverted the bands.", "Beside the open 4f shell of trivalent Ce, Eu or Yb, the gap in r²SCAN usually opens at the 4f levels, and was 4 to 8 times too narrow in our tests on five oxides.", "With spin–orbit coupling a gap in r²SCAN is usually too narrow, unless the bands are inverted, so it needn't be nearer the real one than the gap without.", "r²SCAN can choose the wrong magnetic order, or give one to a crystal that really has none."], "caution": "The crystal's structure or ground state is in some doubt; see the notes after the results.", "structure": {"cell": {"a": 9.946, "b": 3.354, "c": 11.777}, "sites": [["Sr", "4c", 0.2464, 0.25, 0.1509], ["Yb", "4c", 0.074, 0.25, 0.3877], ["Yb", "4c", 0.079, 0.25, 0.8912], ["O", "4c", 0.0751, 0.25, 0.5757], ["O", "4c", 0.2909, 0.25, 0.8269], ["O", "4c", 0.3771, 0.25, 0.5196], ["O", "4c", 0.4802, 0.25, 0.2834]], "relaxed_in": "r²SCAN", "starting_structure": "a measured one from the Crystallography Open Database"}, "ground_state": {"method": "r²SCAN", "program": "dft", "energy_above_hull_meV_per_atom": 0, "magnetic_order": "ferromagnetic", "kind_of_order_is_decided_in_this_method": false}, "notes_on_the_results": {"notes": ["The electrons settled in another state.", "The remaining notes are on the crystal's structure and ground state.", "The magnetic order is undecided, since the lowest states are too close to rank with confidence."]}, "run_times": {"this_calculation": ["r²SCAN single point with Berry-phase polarisation, 6 runs (28 atoms, 176 k-points, spin-polarised): 20 to 41 min each on 16 vCPUs (Intel Xeon), summing to 3.1 h.", "r²SCAN single point with Berry-phase polarisation, with its SCF unconverged, 25 runs (28 atoms, 176 k-points, spin-polarised): 16 to 47 min each on 16 vCPUs (Intel Xeon), summing to 12 h.", "Together these used 242 vCPU-hours."]}}